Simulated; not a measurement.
{"formula": "Ti2ZnGa", "space_group": "P4/mmm", "property": "magnetic ground state among collinear orders", "method": {"name": "r²SCAN", "program": "dft", "known_error": "On metals with no moment on V to Ni or in an f shell in our tests, it told rightly whether a magnet has a net moment or is an antiferromagnet in 4 of 7, gave moments to 7 of 18 that have no magnetic order, and made weak magnets' moments several times too large. Its competing phases and elements may have used any of our builds. Put on one zero, their energies agreed within 0.13 meV per atom in nine of ten, but about one magnetic run in fifty ended in another state."}, "notes": ["The moments are spins alone, and a site's is that within a sphere whose radius is about 0.4 of its atom's shortest bond.", "r²SCAN can give a metal moments that are too large, or that the real one lacks, and can choose the wrong order."], "caution": "Some of these results are doubtful; see the notes after them.", "values": {"magnetic_order": "antiferromagnetic", "kind_of_order_is_decided_in_this_method": true, "net_moment_μB_per_formula_unit": 0.0, "site_moments_μB": {"Ti": [0.86, -0.86]}, "list_of_orders": [{"order": "spins opposed in none of the Ti–Ti pairs at 2.80 Å, none at 3.91 Å, none at 3.96 Å and all at 4.00 Å", "energy_meV_per_magnetic_atom": -2.8}, {"order": "parallel spins", "energy_meV_per_magnetic_atom": 0}, {"order": "the ground state's order (spins opposed in none of the Ti–Ti pairs at 2.80 Å, all at 3.91 Å, none at 3.96 Å and all at 4.00 Å)", "energy_meV_per_magnetic_atom": 3.1}, {"order": "spins opposed in none of the Ti–Ti pairs at 2.80 Å, all at 3.91 Å, none at 3.96 Å and none at 4.00 Å", "energy_meV_per_magnetic_atom": 3.7}]}, "structure": {"cell": {"a": 2.78, "c": 8.037}, "sites": [["Ti", "2g", 0, 0, 0.2473], ["Zn", "1c", 0.5, 0.5, 0], ["Ga", "1d", 0.5, 0.5, 0.5]], "relaxed_in": "r²SCAN", "starting_structure": "a calculated one from the Alexandria database"}, "ground_state": {"method": "r²SCAN", "program": "dft", "energy_above_hull_meV_per_atom": 37}, "notes_on_the_results": {"notes": ["By their coarse meshes of k-points, the list's energies can be several meV off.", "Another structure of this formula, one from OQMD in space group P4/mmm too but with its atoms arranged differently, lies 26 meV per atom below the crystal.", "Spins are parallel out to 3.93 Å, and opposed in all of the Ti–Ti pairs at 3.98 Å and in all at 4.06 Å. The spins form alternating (001) layers, 4.1 Å apart.", "This is the lowest state found from 13 collinear starts. The list's distances and energies, per Ti, are from rougher runs with fewer k-points, on the structure relaxed from parallel spins. With the two compared states relaxed and with the full k-points, this state lies 4.4 meV per Ti below parallel spins. The order that is lowest in the list ends 1.9 meV per Ti above this one. The list leaves out further states, from +13.9 up."]}}